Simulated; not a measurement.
{"formula": "NiSe5", "space_group": "Cmmm", "property": "magnetocrystalline anisotropy and orbital moments", "method": {"name": "r²SCAN with spin–orbit coupling, in the projected form, by second variation, summed by tetrahedra", "program": "dft", "known_error": "On 20 ferromagnetic metals in our tests, given their measured structures and orders, it had the measured easy direction for 16 and the anisotropy constant within a factor of two for 10, but another order can reverse its sign. r²SCAN has no unique form for spins that can tilt. On 60 random magnets with small cells, in the DFT code but with smearing, older PAW data and coarser k-meshes, the spin–orbit part in its multicollinear form, which we trust less, differed from the projected form's by a median of 21%, and had the other sign for 6. In the projected form, second variation came within 10% of self-consistent runs for 56 of the 58 of those that had both."}, "notes": ["The anisotropy is for 0 K, and includes the dipolar energy. We haven't tested the orbital moments against measurements.", "An element's sites are numbered as they come in the structure.", "The remaining notes are on the crystal's structure and ground state.", "Without a U, r²SCAN+rVV10 can turn an insulating sulfide or selenide with moments into a metal, as r²SCAN did GaV₄S₈ in our tests, though most such metals had no gap in HSE06 either.", "r²SCAN+rVV10 can give a metal moments that are too large, or that the real one lacks, and can choose the wrong order."], "structure": {"cell": {"a": 3.593, "b": 13.299, "c": 5.349}, "sites": [["Ni", "2a", 0, 0, 0], ["Se", "2d", 0, 0, 0.5], ["Se", "4i", 0, 0.3785, 0], ["Se", "4j", 0, 0.3567, 0.5]], "relaxed_in": "r²SCAN+rVV10", "starting_structure": "a calculated one from the Alexandria database"}, "values": {"anisotropy_constant_MJ_per_m3": 0.082, "anisotropy_energy_meV_per_magnetic_atom": 0.065, "easy_axis": "c", "hard_axis": "a", "direction_is_clear_of_the_k_point_error": true, "orbital_moments_μB": {"spins along c": {"Ni": 0.031, "Se2": 0.004}, "spins along b": {"Ni": 0.053, "Se2": 0.003}}}, "ground_state": {"method": "r²SCAN+rVV10", "program": "dft", "energy_above_hull_meV_per_atom": 111, "magnetic_order": "antiferromagnetic"}, "notes_on_the_results": {"notes": ["In the calculated order, spins are parallel out to 3.59 Å, and opposed in all of the Ni–Ni pairs at 5.35 Å and in all at 6.44 Å. The real crystal's pattern can be another.", "Spin–orbit coupling is added to the collinear state by second variation. In r²SCAN the spin moments within atomic spheres are Ni ±0.76 μB.", "The easiest direction is c. Spins along b cost 0.065 meV per magnetic atom more, and along a, the hardest, 0.080. The barrier between the first two is K = 0.082 MJ/m³, to within about 0.005 from the k-points and how they are summed.", "In meV per magnetic atom, the energy along b less that along c is made of +0.064 from spin–orbit coupling in second variation with smearing, +0.002 from removing the smearing and −0.002 from the dipolar fields between the atoms (without a sample's shape). Half the change in each element's spin–orbit energy is Ni −0.064, Se +0.131. That splits what two elements cause together equally between them, and would add up to the first part if second order were exact.", "Orbital moments are means over a site's atoms, projected on orthogonalised (Löwdin) atomic orbitals, in second variation, and positive where parallel to the atom's spin.", "The dipolar part is summed over the spin density of the run without spin–orbit coupling. It leaves out each atom's field on itself, taking an atom to be all the points that lie nearest to it.", "In its projected form, r²SCAN sees the spin density only along the direction that is being tested, so a tilt of the spins away from that direction has no exchange field.", "The finest k-mesh has 1,536 points. The directions' energies are summed on it by tetrahedra, which have no smearing but converge more slowly with the k-mesh. The density, the spin and orbital moments and the elements' shares have a Gaussian smearing of 0.1 eV. The PAW data and the cutoff, of 528 eV, are the defaults of the DFT code."]}, "run_times": {"this_property": ["r²SCAN single point (12 atoms, 192 k-points, spin-polarised): 18 s on 8 vCPUs (Intel Xeon).", "NumPy and SciPy, dipolar sum over the spin density: 4 s on 8 vCPUs (Intel Xeon).", "r²SCAN single point with force-theorem magnetic anisotropy, continued from the converged state, 2 runs (12 atoms, 192 k-points, spin-polarised): 60 s and 3.2 min (1,536-point k-mesh for the non-self-consistent bands) on 8 vCPUs (Intel Xeon).", "Together these used 37 vCPU-minutes."]}}